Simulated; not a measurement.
{"formula": "Ge", "space_group": "P6_3/mmc", "property": "Seebeck coefficient against doping and temperature", "of": {"carriers": "holes"}, "method": {"name": "Boltzmann equation at a constant relaxation time, on r²SCAN's bands with spin–orbit coupling", "program": "The DFT code and BoltzTraP2 26.3.1", "known_error": "In our tests on 18 doped crystals with gaps under 1 eV in r²SCAN, it missed 76 measured coefficients by 24 μV/K in the median, and nine in ten by under 100. Our checks add no k-points between the lines that a note describes, so a value can occasionally be off by several times what they show, above all where many bands cross near an edge, as in a supercell."}, "notes": ["The undoped values hang on the gap, and the coefficient above all on the assumption that electrons and holes have the same relaxation time. At 300 K they hold only for a perfect crystal, since a real one's defects can outnumber so few carriers.", "Each mass is that of one parabolic band with as many holes and the same conductivity or Seebeck coefficient. Those are of the holes alone, and count the undoped crystal's own among them.", "The values without an axis are for grains of all orientations side by side.", "While one sign of carrier conducts, the coefficient depends on how the relaxation time changes with energy, and not on its length. The second set of values has scattering in proportion to the density of states, which in doped crystals missed measurements by more, nearly always falling short, and sometimes had the wrong sign.", "Doping only moves the Fermi level in the static crystal's bands, which is crude at 10²¹ per cm³. Phonon drag and polarons are left out, and whether the crystal can be so doped or so heated isn't calculated."], "caution": "Some of these results are doubtful; see the notes after them.", "structure": {"cell": {"a": 4.004, "c": 13.144}, "sites": [["Ge", "4e", 0, 0, 0.0932], ["Ge", "4f", "1/3", "2/3", 0.1559]], "relaxed_in": "r²SCAN", "starting_structure": "a calculated one from the Materials Project"}, "values": {"net_doping_per_cm3": [1e+18, 1e+19, 1e+20, 1e+21], "seebeck_coefficient_microvolt_per_K": {"300 K": [301, 176, 67, null], "600 K": [-115, 208, 129, null], "900 K": [-167, -31, 170, null]}, "seebeck_coefficient_with_scattering_by_density_of_states_microvolt_per_K": {"300 K": [178, 64, 33, null], "600 K": [-147, 69, 65, null], "900 K": [-120, -69, 80, null]}, "seebeck_coefficient_by_axis_microvolt_per_K": {"a": {"300 K": [282, 166, 68, null], "600 K": [-151, 186, 128, null], "900 K": [-183, -60, 165, null]}, "c": {"300 K": [null, 209, 66, null], "600 K": [96, 272, 133, null], "900 K": [-98, 68, 180, null]}}, "conductivity_over_relaxation_time_1e18_per_ohm_m_s": {"300 K": [0.098, 0.75, 6.5, null], "600 K": [0.49, 0.78, 6.3, null], "900 K": [2.0, 1.8, 6.2, null]}, "conductivity_over_relaxation_time_by_axis_1e18_per_ohm_m_s": {"a": {"300 K": [0.12, 0.85, 6.8, null], "600 K": [0.63, 0.87, 6.7, null], "900 K": [2.4, 2.1, 6.5, null]}, "c": {"300 K": [null, 0.56, 5.8, null], "600 K": [0.21, 0.6, 5.6, null], "900 K": [1.1, 1.2, 5.6, null]}}, "undoped_seebeck_coefficient_microvolt_per_K": {"300 K": -196, "600 K": -181, "900 K": -180}, "undoped_seebeck_coefficient_with_scattering_by_density_of_states_microvolt_per_K": {"300 K": -178, "600 K": -173, "900 K": -124}, "undoped_seebeck_coefficient_by_axis_microvolt_per_K": {"a": {"300 K": -233, "600 K": -205, "900 K": -194}, "c": {"300 K": null, "600 K": -4, "900 K": -118}}, "undoped_conductivity_over_relaxation_time_1e18_per_ohm_m_s": {"300 K": 0.032, "600 K": 0.54, "900 K": 2.0}, "undoped_conductivity_over_relaxation_time_by_axis_1e18_per_ohm_m_s": {"a": {"300 K": 0.044, "600 K": 0.71, "900 K": 2.5}, "c": {"300 K": null, "600 K": 0.2, "900 K": 1.1}}, "undoped_carriers_of_each_sign_per_cm3": {"300 K": 9.3e+16, "600 K": 1.9e+18, "900 K": 8.7e+18}, "fermi_level_below_the_valence_band_top_eV": {"300 K": [-0.02, 0.05, 0.19, null], "600 K": [-0.08, 0.0, 0.17, null], "900 K": [-0.09, -0.05, 0.14, null]}, "conductivity_mass_in_electron_masses": {"300 K": [0.3, 0.38, 0.43, null], "600 K": [0.4, 0.41, 0.45, null], "900 K": [0.43, 0.44, 0.46, null]}, "seebeck_mass_in_electron_masses": {"300 K": [0.26, 0.36, 0.5, null], "600 K": [0.42, 0.44, 0.54, null], "900 K": [0.51, 0.52, 0.58, null]}, "highest_power_factor_over_relaxation_time_1e10_W_per_m_K2_s": {"300 K": 3.6, "600 K": 13, "900 K": 25}, "doping_at_that_power_factor_per_cm3": {"300 K": 4e+20, "600 K": 4e+20, "900 K": 5e+20}, "seebeck_coefficient_at_that_power_factor_microvolt_per_K": {"300 K": 39, "600 K": 73, "900 K": 98}, "with_a_coefficient_of_at_least_100_microvolt_per_K": {"highest_power_factor_over_relaxation_time_1e10_W_per_m_K2_s": {"300 K": 3.1, "600 K": 11, "900 K": 25}, "doping_at_that_power_factor_per_cm3": {"300 K": 4e+19, "600 K": 2e+20, "900 K": 4e+20}, "seebeck_coefficient_at_that_power_factor_microvolt_per_K": {"300 K": 102, "600 K": 101, "900 K": 100}}, "gap_of_these_bands_eV": 0.17}, "ground_state": {"method": "r²SCAN", "program": "dft", "energy_above_hull_meV_per_atom": 8, "magnetic_order": "none"}, "notes_on_the_results": {"notes": ["The undoped crystal's own electrons and holes change the coefficient by 10 μV/K or more up to 10¹⁸ per cm³ at 300 K, up to 10¹⁹ at 600 K and up to 10²⁰ at 900 K, and the second set's often at heavier doping and lower temperature too. Those values, of which some even have their sign reversed, hang on the gap, and on giving electrons and holes the same relaxation time. r²SCAN usually makes a gap too narrow. HSE06 gives these bands a gap of 0.53 eV.", "The bands have a gap of 0.17 eV, against a gap of 0.27 eV without spin–orbit coupling.", "The sums count the calculated bands' states within 1.2 eV of the band edges, with BoltzTraP2's limit on the Fermi function's argument (fd._FD_XMAX) set to 60. For the second set, our script finds the mean squared velocity at each energy in bins of 0.005 meV, on up to eight randomly shifted k-meshes.", "BoltzTraP2 interpolated the bands from 222 k-points that symmetry leaves distinct, and misses further points near the edges by about 2 meV. The crystal's lattice planes lie up to 13.1 Å apart, so each k-point near a band edge was put on a line of 12 across the zone, at right angles to those planes. As a check, the sums were repeated with lines of half as many, and with a Fourier series that is smoother from one line to the next, and on a coarser mesh of the interpolated bands, each time with other random shifts. That changes the given tables of Seebeck coefficients and conductivities by 4% or less, with a coefficient's size taken as at least 86 μV/K and at most 500. Any that it changes by over 5%, or doesn't give, is null, as is an axis's coefficient wherever its conductivity is. So is any mass or power factor that rests on one, or itself changes by over 10%, or whose best doping isn't settled.", "A Seebeck coefficient is also null where the Fermi level would lie over 0.5 eV beyond the gap, which wasn't calculated.", "The highest power factor is sought among the dopings of 10¹⁷ to 10²¹ per cm³ that give the coefficient the carriers' own sign, and leave the Fermi level within 0.5 eV of the gap. At 300, 600 and 900 K its coefficient is under 100 μV/K in size, so the carriers' own conduction of heat would leave a poor thermoelectric.", "The remaining notes are on the crystal's structure and ground state.", "Another structure of this formula, a measured one (COD 9011999) in space group Fd-3m, lies 7 meV per atom below the crystal.", "In r²SCAN, a gap as narrow as this crystal's is often half the real one, or less."]}, "run_times": {"this_property": ["r²SCAN+SOC single point with band energies, 4 runs (8 atoms, 147 k-points): from 8 s (bands at 24 k-points) to 13 s (bands at 82 k-points) on 16 vCPUs, summing to 39 s.", "r²SCAN+SOC single point with band energies (8 atoms, 147 k-points, bands at 91 k-points): 42 s on 4 vCPUs (Intel Xeon).", "BoltzTraP2, band interpolation and Boltzmann transport, 4 runs (8 atoms, 11 bands): from 16 s to 44 s (both of those: 222 irreducible k-points) on 4 vCPUs (Intel Xeon), summing to 1.9 min.", "Together these used 21 vCPU-minutes."]}}